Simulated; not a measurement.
{"series": "Atoms on a site of Se, in monolayer GeSe", "what_changes": "what is put in", "about": "These values are gathered from the members' own records, and the series may have further members that aren't given here. A pair of members is compared in the methods that have both. The methods disagree on it if two put it in opposite orders, each by more than any stated margin, and it's otherwise too close to tell if one is within that margin. Signs are counted likewise. A percentage is null where the mean size is within the margin. Agreement between methods doesn't show that they're right.", "quantities": [{"quantity": "the neutral defect's formation energy, with every element from its own phase, in eV", "methods_and_checks": ["Plane-wave DFT, of single defects or pairs in free-standing monolayers, in cells of 72 to 252 sites at Γ, with no spin–orbit coupling. Each charge's lowest shape and spin was searched for, and charged cells are corrected to a lone defect. HSE06, r²SCAN+rVV10 and rev-vdW-DF2 are relaxed on their own lattices. The screened hybrid, whose exact exchange follows the sheet's screening, is a single point on HSE06's structure. X_Y is X on a site of Y, v a vacancy, ad an adatom and i an interstitial. The levels missed their lab check, by about 15% of the gap against 12 that were measured on substrates, and ordered those no better than chance. HSE06's type of doping was right in 24 of 26 cases. No formation energy was checked against a measurement."], "members": [{"member": "v_Se", "HSE06": 1.98, "r²SCAN+rVV10": 1.94, "rev-vdW-DF2": 2.01}, {"member": "H_Se", "HSE06": 2.08, "r²SCAN+rVV10": 1.96, "rev-vdW-DF2": 2.08}, {"member": "B_Se", "note": "At the charge 0 the same atoms were 0.2 eV lower as another defect, in HSE06, which isn't counted. The defect bends or strains the whole cell, so its energies depend on the cell's size, and a substrate would change them.", "HSE06": 3.32, "r²SCAN+rVV10": 3.24, "rev-vdW-DF2": 3.71}, {"member": "C_Se", "HSE06": 4.04, "r²SCAN+rVV10": 3.82, "rev-vdW-DF2": 3.97}, {"member": "N_Se", "note": "In rev-vdW-DF2 a carrier spreads over the cell, unlike in HSE06.", "HSE06": 2.17, "r²SCAN+rVV10": 1.76, "rev-vdW-DF2": 1.64}, {"member": "O_Se", "HSE06": -1.19, "r²SCAN+rVV10": -1.49, "rev-vdW-DF2": -1.47}, {"member": "F_Se", "note": "At the charge 0, r²SCAN+rVV10 has another shape or spin than HSE06, and rev-vdW-DF2 starts from that.", "HSE06": -1.21, "r²SCAN+rVV10": -1.44, "rev-vdW-DF2": -1.25}, {"member": "Si_Se", "note": "At the charge 0, r²SCAN+rVV10 has another shape or spin than HSE06, and rev-vdW-DF2 starts from that. At the charge 0 the same atoms were 0.4 eV lower as another defect, in HSE06, which isn't counted.", "HSE06": 2.57, "r²SCAN+rVV10": 2.49, "rev-vdW-DF2": 2.43}, {"member": "P_Se", "note": "In rev-vdW-DF2 a carrier spreads over the cell, unlike in HSE06.", "HSE06": 1.59, "r²SCAN+rVV10": 1.45, "rev-vdW-DF2": 1.22}, {"member": "S_Se", "HSE06": -0.06, "r²SCAN+rVV10": -0.13, "rev-vdW-DF2": -0.15}, {"member": "Ge_Se", "note": "At the charge 0 the same atoms were 0.3 eV lower as another defect, in HSE06, which isn't counted.", "HSE06": 2.23, "r²SCAN+rVV10": 2.18, "rev-vdW-DF2": 2.08}, {"member": "As_Se", "note": "In rev-vdW-DF2 a carrier spreads over the cell, unlike in HSE06.", "HSE06": 1.5, "r²SCAN+rVV10": 1.41, "rev-vdW-DF2": 1.18}, {"member": "Br_Se", "HSE06": 0.93, "r²SCAN+rVV10": 0.92, "rev-vdW-DF2": 0.9}, {"member": "Sn_Se", "note": "At the charge 0 the same atoms were 0.4 eV lower as another defect, in HSE06, which isn't counted.", "HSE06": 2.1, "r²SCAN+rVV10": 2.05, "rev-vdW-DF2": 2.01}, {"member": "Sb_Se", "note": "In rev-vdW-DF2 a carrier spreads over the cell, unlike in HSE06. At the charge 0, r²SCAN+rVV10 has another shape or spin than HSE06, and rev-vdW-DF2 starts from that.", "HSE06": 1.73, "r²SCAN+rVV10": 1.67, "rev-vdW-DF2": 1.39}, {"member": "Te_Se", "HSE06": 0.42, "r²SCAN+rVV10": 0.47, "rev-vdW-DF2": 0.41}, {"member": "I_Se", "HSE06": 1.38, "r²SCAN+rVV10": 1.39, "rev-vdW-DF2": 1.32}, {"member": "Au_Se", "HSE06": 1.87, "r²SCAN+rVV10": 1.87, "rev-vdW-DF2": 1.6}, {"member": "Bi_Se", "note": "In rev-vdW-DF2 a carrier spreads over the cell, unlike in HSE06.", "HSE06": 1.88, "r²SCAN+rVV10": 1.83, "rev-vdW-DF2": 1.55}], "agreement": {"margin": 0.1, "all methods": {"on_each_member's_sign": {"agree": 18, "disagree": 0, "too_close_to_tell": 1}, "on_each_pair's_order": {"agree": 149, "disagree": 3, "too_close_to_tell": 19}}, "r²SCAN+rVV10 against HSE06": {"on_each_member's_sign": {"agree": 18, "disagree": 0, "too_close_to_tell": 1}, "on_each_pair's_order": {"agree": 154, "disagree": 2, "too_close_to_tell": 15}, "mean_difference": -0.102, "mean_absolute_difference_as_percent_of_the_mean_size": 6.0, "mean_absolute_difference_in_changes_between_members_as_percent_of_their_mean_size": 8.4}, "rev-vdW-DF2 against HSE06": {"on_each_member's_sign": {"agree": 18, "disagree": 0, "too_close_to_tell": 1}, "on_each_pair's_order": {"agree": 152, "disagree": 2, "too_close_to_tell": 17}, "mean_difference": -0.142, "mean_absolute_difference_as_percent_of_the_mean_size": 10.3, "mean_absolute_difference_in_changes_between_members_as_percent_of_their_mean_size": 15.3}}}, {"quantity": "the (+1/0) level, in eV above the middle of each method's own gap", "methods_and_checks": ["Plane-wave DFT, of single defects or pairs in free-standing monolayers, in cells of 72 to 252 sites at Γ, with no spin–orbit coupling. Each charge's lowest shape and spin was searched for, and charged cells are corrected to a lone defect. HSE06, r²SCAN+rVV10 and rev-vdW-DF2 are relaxed on their own lattices. The screened hybrid, whose exact exchange follows the sheet's screening, is a single point on HSE06's structure. X_Y is X on a site of Y, v a vacancy, ad an adatom and i an interstitial. The levels missed their lab check, by about 15% of the gap against 12 that were measured on substrates, and ordered those no better than chance. HSE06's type of doping was right in 24 of 26 cases. No formation energy was checked against a measurement."], "members": [{"member": "v_Se", "note": "HSE06's gap is 1.91 eV.", "HSE06": -0.81, "screened hybrid": -0.83, "r²SCAN+rVV10": -0.9, "rev-vdW-DF2": -0.64}, {"member": "H_Se", "note": "HSE06's gap is 1.91 eV.", "HSE06": -0.19, "screened hybrid": -0.38, "r²SCAN+rVV10": -0.38, "rev-vdW-DF2": -0.15}, {"member": "B_Se", "note": "HSE06's gap is 1.91 eV. At the charge 0 the same atoms were 0.2 eV lower as another defect, in HSE06, which isn't counted.", "HSE06": -0.58, "screened hybrid": -0.75, "r²SCAN+rVV10": -0.83, "rev-vdW-DF2": -0.63}, {"member": "C_Se", "note": "HSE06's gap is 1.91 eV. At the charge +1, r²SCAN+rVV10 has another shape or spin than HSE06, and rev-vdW-DF2 starts from that. At the charge +1 the carrier is lower when spread over the cell in HSE06 and r²SCAN+rVV10, where a higher state that holds it is counted.", "HSE06": -1.18, "screened hybrid": -1.24, "r²SCAN+rVV10": -1.49}, {"member": "N_Se", "note": "HSE06's gap is 1.91 eV. At the charge +1 the carrier is lower when spread over the cell in r²SCAN+rVV10, where a higher state that holds it is counted.", "HSE06": -1.01, "screened hybrid": -1.13, "r²SCAN+rVV10": -1.12}, {"member": "O_Se", "note": "No such level was found in or near the gap."}, {"member": "F_Se", "note": "HSE06's gap is 1.91 eV. At the charge 0, r²SCAN+rVV10 has another shape or spin than HSE06, and rev-vdW-DF2 starts from that.", "HSE06": -0.13, "screened hybrid": -0.25, "r²SCAN+rVV10": -0.26, "rev-vdW-DF2": 0.15}, {"member": "Si_Se", "note": "HSE06's gap is 1.91 eV. At the charge 0, r²SCAN+rVV10 has another shape or spin than HSE06, and rev-vdW-DF2 starts from that. At the charge 0 the same atoms were 0.4 eV lower as another defect, in HSE06, which isn't counted.", "HSE06": -0.89, "screened hybrid": -0.93, "r²SCAN+rVV10": -0.95}, {"member": "P_Se", "note": "HSE06's gap is 1.91 eV. The defect overlaps its images, so this value depends on the cell's size. In r²SCAN+rVV10 it moves by -0.25 eV from Γ to the zone's boundary.", "HSE06": -1.01, "screened hybrid": -1.09, "r²SCAN+rVV10": -0.9}, {"member": "S_Se", "note": "No such level was found in or near the gap."}, {"member": "Ge_Se", "note": "HSE06's gap is 1.91 eV. At the charge 0 the same atoms were 0.3 eV lower as another defect, in HSE06, which isn't counted.", "HSE06": -0.97, "screened hybrid": -1.02, "r²SCAN+rVV10": -0.98}, {"member": "As_Se", "note": "HSE06's gap is 1.91 eV. The defect overlaps its images, so this value depends on the cell's size. In r²SCAN+rVV10 it moves by -0.30 eV from Γ to the zone's boundary.", "HSE06": -0.96, "screened hybrid": -1.07, "r²SCAN+rVV10": -0.86}, {"member": "Br_Se", "note": "HSE06's gap is 1.91 eV.", "HSE06": 0.09, "screened hybrid": 0.01, "r²SCAN+rVV10": -0.02, "rev-vdW-DF2": 0.24}, {"member": "Sn_Se", "note": "HSE06's gap is 1.91 eV. At the charge 0 the same atoms were 0.4 eV lower as another defect, in HSE06, which isn't counted.", "HSE06": -0.92, "screened hybrid": -0.95, "r²SCAN+rVV10": -0.89, "rev-vdW-DF2": -0.74}, {"member": "Sb_Se", "note": "HSE06's gap is 1.91 eV. The defect overlaps its images, so this value depends on the cell's size. In r²SCAN+rVV10 it moves by -0.18 eV from Γ to the zone's boundary. At the charge +1, r²SCAN+rVV10 has another shape or spin than HSE06, and rev-vdW-DF2 starts from that. At the charge 0, r²SCAN+rVV10 has another shape or spin than HSE06, and rev-vdW-DF2 starts from that.", "HSE06": -0.83, "screened hybrid": -0.92, "r²SCAN+rVV10": -0.76}, {"member": "Te_Se", "note": "No such level was found in or near the gap."}, {"member": "I_Se", "note": "HSE06's gap is 1.91 eV.", "HSE06": 0.12, "screened hybrid": 0.04, "r²SCAN+rVV10": 0.0, "rev-vdW-DF2": 0.21}, {"member": "Au_Se", "note": "HSE06's gap is 1.91 eV.", "HSE06": -0.22, "screened hybrid": -0.3, "r²SCAN+rVV10": -0.26, "rev-vdW-DF2": -0.23}, {"member": "Bi_Se", "note": "HSE06's gap is 1.91 eV. The defect overlaps its images, so this value depends on the cell's size. In r²SCAN+rVV10 it moves by -0.14 eV from Γ to the zone's boundary.", "HSE06": -0.75, "screened hybrid": -0.84, "r²SCAN+rVV10": -0.72}], "agreement": {"margin": 0.1, "all methods": {"on_each_member's_sign": {"agree": 13, "disagree": 1, "too_close_to_tell": 2}, "on_each_pair's_order": {"agree": 81, "disagree": 1, "too_close_to_tell": 38}}, "screened hybrid against HSE06": {"on_each_member's_sign": {"agree": 14, "disagree": 0, "too_close_to_tell": 2}, "on_each_pair's_order": {"agree": 93, "disagree": 0, "too_close_to_tell": 27}, "mean_difference": -0.0881, "mean_absolute_difference_as_percent_of_the_mean_size": 13.2, "mean_absolute_difference_in_changes_between_members_as_percent_of_their_mean_size": 10.9}, "r²SCAN+rVV10 against HSE06": {"on_each_member's_sign": {"agree": 14, "disagree": 0, "too_close_to_tell": 2}, "on_each_pair's_order": {"agree": 85, "disagree": 1, "too_close_to_tell": 34}, "mean_difference": -0.0675, "mean_absolute_difference_as_percent_of_the_mean_size": 16.5, "mean_absolute_difference_in_changes_between_members_as_percent_of_their_mean_size": 29.3}, "rev-vdW-DF2 against HSE06": {"on_each_member's_sign": {"agree": 6, "disagree": 1, "too_close_to_tell": 1}, "on_each_pair's_order": {"agree": 20, "disagree": 0, "too_close_to_tell": 8}, "mean_difference": 0.106, "mean_absolute_difference_as_percent_of_the_mean_size": 31.7, "mean_absolute_difference_in_changes_between_members_as_percent_of_their_mean_size": 28.2}}}, {"quantity": "the (0/-1) level, in eV above the middle of each method's own gap", "methods_and_checks": ["Plane-wave DFT, of single defects or pairs in free-standing monolayers, in cells of 72 to 252 sites at Γ, with no spin–orbit coupling. Each charge's lowest shape and spin was searched for, and charged cells are corrected to a lone defect. HSE06, r²SCAN+rVV10 and rev-vdW-DF2 are relaxed on their own lattices. The screened hybrid, whose exact exchange follows the sheet's screening, is a single point on HSE06's structure. X_Y is X on a site of Y, v a vacancy, ad an adatom and i an interstitial. The levels missed their lab check, by about 15% of the gap against 12 that were measured on substrates, and ordered those no better than chance. HSE06's type of doping was right in 24 of 26 cases. No formation energy was checked against a measurement."], "members": [{"member": "v_Se", "note": "HSE06's gap is 1.91 eV.", "HSE06": 0.35, "screened hybrid": 0.21, "r²SCAN+rVV10": 0.29, "rev-vdW-DF2": 0.05}, {"member": "H_Se", "note": "HSE06's gap is 1.91 eV. At the charge -1 the same atoms were 0.4 eV lower as another defect, in HSE06, which isn't counted.", "HSE06": 0.11, "screened hybrid": 0.12, "r²SCAN+rVV10": 0.17, "rev-vdW-DF2": -0.01}, {"member": "B_Se", "note": "HSE06's gap is 1.91 eV. At the charge 0 the same atoms were 0.2 eV lower as another defect, in HSE06, which isn't counted.", "HSE06": -0.09, "screened hybrid": -0.12, "r²SCAN+rVV10": -0.09, "rev-vdW-DF2": -0.13}, {"member": "C_Se", "note": "HSE06's gap is 1.91 eV.", "HSE06": 0.16, "screened hybrid": 0.08, "r²SCAN+rVV10": 0.11, "rev-vdW-DF2": -0.05}, {"member": "N_Se", "note": "HSE06's gap is 1.91 eV. In rev-vdW-DF2 a carrier spreads over the cell, unlike in HSE06.", "HSE06": -0.43, "screened hybrid": -0.43, "r²SCAN+rVV10": -0.38, "rev-vdW-DF2": -0.28}, {"member": "O_Se", "note": "HSE06's gap is 1.91 eV. In HSE06 and the screened hybrid the perfect sheet's own level for trapped electrons is deeper than this one or within 0.2 eV of it, so in this step the defect holds them little better, if at all. In HSE06 the charge -1 is never the lowest (negative U).", "HSE06": 0.95, "screened hybrid": 0.92, "r²SCAN+rVV10": 0.97, "rev-vdW-DF2": 0.96}, {"member": "F_Se", "note": "HSE06's gap is 1.91 eV. At the charge 0, r²SCAN+rVV10 has another shape or spin than HSE06, and rev-vdW-DF2 starts from that. At the charge -1 the same atoms were 0.2 eV lower as another defect, in r²SCAN+rVV10's rough search, which isn't counted.", "HSE06": -0.07, "screened hybrid": -0.08, "r²SCAN+rVV10": -0.04, "rev-vdW-DF2": -0.03}, {"member": "Si_Se", "note": "HSE06's gap is 1.91 eV. At the charge 0, r²SCAN+rVV10 has another shape or spin than HSE06, and rev-vdW-DF2 starts from that. At the charge 0 the same atoms were 0.4 eV lower as another defect, in HSE06, which isn't counted.", "HSE06": 0.19, "screened hybrid": 0.09, "r²SCAN+rVV10": 0.17, "rev-vdW-DF2": 0.04}, {"member": "P_Se", "note": "HSE06's gap is 1.91 eV. In rev-vdW-DF2 a carrier spreads over the cell, unlike in HSE06.", "HSE06": -0.34, "screened hybrid": -0.35, "r²SCAN+rVV10": -0.27, "rev-vdW-DF2": -0.22}, {"member": "S_Se", "note": "No such level was found in or near the gap."}, {"member": "Ge_Se", "note": "HSE06's gap is 1.91 eV. At the charge 0 the same atoms were 0.3 eV lower as another defect, in HSE06, which isn't counted.", "HSE06": 0.28, "screened hybrid": 0.2, "r²SCAN+rVV10": 0.24, "rev-vdW-DF2": 0.12}, {"member": "As_Se", "note": "HSE06's gap is 1.91 eV. In rev-vdW-DF2 a carrier spreads over the cell, unlike in HSE06.", "HSE06": -0.29, "screened hybrid": -0.29, "r²SCAN+rVV10": -0.23, "rev-vdW-DF2": -0.18}, {"member": "Br_Se", "note": "HSE06's gap is 1.91 eV. At the charge -1 the same atoms were 0.5 eV lower as another defect, in r²SCAN+rVV10's rough search, which isn't counted.", "HSE06": 0.16, "screened hybrid": 0.16, "r²SCAN+rVV10": 0.17, "rev-vdW-DF2": 0.06}, {"member": "Sn_Se", "note": "HSE06's gap is 1.91 eV. At the charge 0 the same atoms were 0.4 eV lower as another defect, in HSE06, which isn't counted.", "HSE06": 0.44, "screened hybrid": 0.36, "r²SCAN+rVV10": 0.4, "rev-vdW-DF2": 0.14}, {"member": "Sb_Se", "note": "HSE06's gap is 1.91 eV. In rev-vdW-DF2 a carrier spreads over the cell, unlike in HSE06. At the charge 0, r²SCAN+rVV10 has another shape or spin than HSE06, and rev-vdW-DF2 starts from that.", "HSE06": -0.18, "screened hybrid": -0.17, "r²SCAN+rVV10": -0.13, "rev-vdW-DF2": -0.11}, {"member": "Te_Se", "note": "No such level was found in or near the gap."}, {"member": "I_Se", "note": "HSE06's gap is 1.91 eV.", "HSE06": 0.18, "screened hybrid": 0.2, "r²SCAN+rVV10": 0.21, "rev-vdW-DF2": 0.09}, {"member": "Au_Se", "note": "HSE06's gap is 1.91 eV.", "HSE06": 0.33, "screened hybrid": 0.32, "r²SCAN+rVV10": 0.36, "rev-vdW-DF2": 0.25}, {"member": "Bi_Se", "note": "HSE06's gap is 1.91 eV. In rev-vdW-DF2 a carrier spreads over the cell, unlike in HSE06.", "HSE06": -0.11, "screened hybrid": -0.13, "r²SCAN+rVV10": -0.05, "rev-vdW-DF2": -0.07}], "agreement": {"margin": 0.1, "all methods": {"on_each_member's_sign": {"agree": 8, "disagree": 0, "too_close_to_tell": 9}, "on_each_pair's_order": {"agree": 86, "disagree": 1, "too_close_to_tell": 49}}, "screened hybrid against HSE06": {"on_each_member's_sign": {"agree": 13, "disagree": 0, "too_close_to_tell": 4}, "on_each_pair's_order": {"agree": 106, "disagree": 0, "too_close_to_tell": 30}, "mean_difference": -0.0324, "mean_absolute_difference_as_percent_of_the_mean_size": 13.5, "mean_absolute_difference_in_changes_between_members_as_percent_of_their_mean_size": 13.4}, "r²SCAN+rVV10 against HSE06": {"on_each_member's_sign": {"agree": 14, "disagree": 0, "too_close_to_tell": 3}, "on_each_pair's_order": {"agree": 107, "disagree": 0, "too_close_to_tell": 29}, "mean_difference": 0.0153, "mean_absolute_difference_as_percent_of_the_mean_size": 14.6, "mean_absolute_difference_in_changes_between_members_as_percent_of_their_mean_size": 13.1}, "rev-vdW-DF2 against HSE06": {"on_each_member's_sign": {"agree": 8, "disagree": 0, "too_close_to_tell": 9}, "on_each_pair's_order": {"agree": 87, "disagree": 1, "too_close_to_tell": 48}, "mean_difference": -0.0594, "mean_absolute_difference_as_percent_of_the_mean_size": 44.8, "mean_absolute_difference_in_changes_between_members_as_percent_of_their_mean_size": 43.0}}}]}